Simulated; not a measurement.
{"series": "Ions by the loss of F from MF3(py), in the gas", "what_changes": "the central atom, M", "about": "These values are gathered from the members' own records, and the series may have further members that aren't given here. A pair of members is compared in the methods that have both. The methods disagree on it if two put it in opposite orders, each by more than any stated margin, and it's otherwise too close to tell if one is within that margin. Signs are counted likewise. A percentage is null where the mean size is within the margin. Agreement between methods doesn't show that they're right.", "quantities": [{"quantity": "the threshold at 0 K of dissociative attachment, with the electron on what is lost, in eV", "methods_and_checks": ["A threshold is the least energy that an electron has to bring for the parts at rest, with no barrier or resonance calculated, and a negative one means that the step gives out energy. Single points in PySCF, in a triple-zeta basis with diffuse functions (quadruple zeta for CCSD(T)), on ωB97X-D3(BJ) structures, with a shared spin–orbit shift and, unless the value is vertical, zero-point energy. A member may never have been made. Each ion has the lowest form that any start reached. Other isomers weren't searched for, and may lie lower. Thresholds of attachment aren't checked against measurements."], "members": [{"member": "e⁻ + BF3(py) → BF2(py) + F⁻", "ωB97M-V": 2.41, "PBE0-D3(BJ)": 2.33, "r²SCAN-D4": 2.35, "B2GP-PLYP-D3(BJ)": 2.52, "CCSD(T)": 2.49}, {"member": "e⁻ + AlF3(py) → AlF2(py) + F⁻", "ωB97M-V": 3.88, "PBE0-D3(BJ)": 3.65, "r²SCAN-D4": 3.69, "B2GP-PLYP-D3(BJ)": 3.78, "CCSD(T)": 3.86}, {"member": "e⁻ + GaF3(py) → GaF2(py) + F⁻", "ωB97M-V": 2.3, "PBE0-D3(BJ)": 2.27, "r²SCAN-D4": 2.28, "B2GP-PLYP-D3(BJ)": 2.35}, {"member": "e⁻ + InF3(py) → InF2(py) + F⁻", "ωB97M-V": 1.49, "PBE0-D3(BJ)": 1.44, "r²SCAN-D4": 1.45, "B2GP-PLYP-D3(BJ)": 1.45}], "agreement": {"margin": 0.05, "all methods": {"on_each_member's_sign": {"agree": 4, "disagree": 0}, "on_each_pair's_order": {"agree": 6, "disagree": 0}}, "PBE0-D3(BJ) against ωB97M-V": {"on_each_member's_sign": {"agree": 4, "disagree": 0}, "on_each_pair's_order": {"agree": 6, "disagree": 0}, "mean_difference": -0.0975, "mean_absolute_difference_as_percent_of_the_mean_size": 3.9, "mean_absolute_difference_in_changes_between_members_as_percent_of_their_mean_size": 8.7}, "r²SCAN-D4 against ωB97M-V": {"on_each_member's_sign": {"agree": 4, "disagree": 0}, "on_each_pair's_order": {"agree": 6, "disagree": 0}, "mean_difference": -0.0775, "mean_absolute_difference_as_percent_of_the_mean_size": 3.1, "mean_absolute_difference_in_changes_between_members_as_percent_of_their_mean_size": 7.3}, "B2GP-PLYP-D3(BJ) against ωB97M-V": {"on_each_member's_sign": {"agree": 4, "disagree": 0}, "on_each_pair's_order": {"agree": 6, "disagree": 0}, "mean_difference": 0.005, "mean_absolute_difference_as_percent_of_the_mean_size": 3.0, "mean_absolute_difference_in_changes_between_members_as_percent_of_their_mean_size": 9.9}, "CCSD(T) against ωB97M-V": {"on_each_member's_sign": {"agree": 2, "disagree": 0}, "on_each_pair's_order": {"agree": 1, "disagree": 0}, "mean_difference": 0.03, "mean_absolute_difference_as_percent_of_the_mean_size": 1.6, "mean_absolute_difference_in_changes_between_members_as_percent_of_their_mean_size": 6.8}}}, {"quantity": "the threshold at 0 K of dissociative ionisation, in eV", "methods_and_checks": ["A threshold is the least energy that an electron has to bring for the parts at rest, with no barrier or resonance calculated, and a negative one means that the step gives out energy. Single points in PySCF, in a triple-zeta basis with diffuse functions (quadruple zeta for CCSD(T)), on ωB97X-D3(BJ) structures, with a shared spin–orbit shift and, unless the value is vertical, zero-point energy. A member may never have been made. Each ion has the lowest form that any start reached. Other isomers weren't searched for, and may lie lower. The check that follows covers only the members that are marked as within it. On 16 measured thresholds of dissociative ionisation (of halomethanes, three hydrides and three carbonyls), ωB97M-V is off by a mean of 0.25 eV (2.1%), which passes the limit of 3% that was set beforehand, as do its trends."], "members": [{"member": "e⁻ + BF3(py) → BF2(py)⁺ + F + 2 e⁻", "ωB97M-V": 11.71, "PBE0-D3(BJ)": 11.61, "r²SCAN-D4": 11.73, "B2GP-PLYP-D3(BJ)": 11.68, "CCSD(T)": 11.8}, {"member": "e⁻ + AlF3(py) → AlF2(py)⁺ + F + 2 e⁻", "ωB97M-V": 12.64, "PBE0-D3(BJ)": 12.53, "r²SCAN-D4": 12.68, "B2GP-PLYP-D3(BJ)": 12.65, "CCSD(T)": 12.77}, {"member": "e⁻ + GaF3(py) → GaF2(py)⁺ + F + 2 e⁻", "ωB97M-V": 12.02, "PBE0-D3(BJ)": 11.89, "r²SCAN-D4": 12.06, "B2GP-PLYP-D3(BJ)": 12.03}, {"member": "e⁻ + InF3(py) → InF2(py)⁺ + F + 2 e⁻", "ωB97M-V": 11.68, "PBE0-D3(BJ)": 11.52, "r²SCAN-D4": 11.69, "B2GP-PLYP-D3(BJ)": 11.66}], "agreement": {"margin": 0.05, "all methods": {"on_each_member's_sign": {"agree": 4, "disagree": 0}, "on_each_pair's_order": {"agree": 5, "disagree": 0, "too_close_to_tell": 1}}, "PBE0-D3(BJ) against ωB97M-V": {"on_each_member's_sign": {"agree": 4, "disagree": 0}, "on_each_pair's_order": {"agree": 5, "disagree": 0, "too_close_to_tell": 1}, "mean_difference": -0.125, "mean_absolute_difference_as_percent_of_the_mean_size": 1.0, "mean_absolute_difference_in_changes_between_members_as_percent_of_their_mean_size": 6.3}, "r²SCAN-D4 against ωB97M-V": {"on_each_member's_sign": {"agree": 4, "disagree": 0}, "on_each_pair's_order": {"agree": 5, "disagree": 0, "too_close_to_tell": 1}, "mean_difference": 0.0275, "mean_absolute_difference_as_percent_of_the_mean_size": 0.2, "mean_absolute_difference_in_changes_between_members_as_percent_of_their_mean_size": 3.4}, "B2GP-PLYP-D3(BJ) against ωB97M-V": {"on_each_member's_sign": {"agree": 4, "disagree": 0}, "on_each_pair's_order": {"agree": 5, "disagree": 0, "too_close_to_tell": 1}, "mean_difference": -0.0075, "mean_absolute_difference_as_percent_of_the_mean_size": 0.1, "mean_absolute_difference_in_changes_between_members_as_percent_of_their_mean_size": 4.7}, "CCSD(T) against ωB97M-V": {"on_each_member's_sign": {"agree": 2, "disagree": 0}, "on_each_pair's_order": {"agree": 1, "disagree": 0}, "mean_difference": 0.11, "mean_absolute_difference_as_percent_of_the_mean_size": 0.9, "mean_absolute_difference_in_changes_between_members_as_percent_of_their_mean_size": 4.3}}}, {"quantity": "the threshold at 0 K of dissociative attachment, with the electron on what remains, in eV", "methods_and_checks": ["A threshold is the least energy that an electron has to bring for the parts at rest, with no barrier or resonance calculated, and a negative one means that the step gives out energy. Single points in PySCF, in a triple-zeta basis with diffuse functions (quadruple zeta for CCSD(T)), on ωB97X-D3(BJ) structures, with a shared spin–orbit shift and, unless the value is vertical, zero-point energy. A member may never have been made. Each ion has the lowest form that any start reached. Other isomers weren't searched for, and may lie lower. Thresholds of attachment aren't checked against measurements."], "members": [{"member": "e⁻ + BF3(py) → BF2(py)⁻ + F", "ωB97M-V": 5.3, "PBE0-D3(BJ)": 5.18, "r²SCAN-D4": 5.31, "B2GP-PLYP-D3(BJ)": 5.36, "CCSD(T)": 5.32}, {"member": "e⁻ + AlF3(py) → AlF2(py)⁻ (as loosely held pieces) + F", "note": "AlF2(py)⁻ has 1 stretched or broken Al–N bond (6.50 Å). Without the long bond, its pieces are AlF2 (Hirshfeld charge -0.88) and C5H5N (Hirshfeld charge -0.12). So this value isn't comparable with an intact ion's. In PBE0-D3(BJ) and r²SCAN-D4 the first search's form of AlF2(py)⁻ is lower than the one given, by up to 0.36 eV.", "ωB97M-V": 6.03, "PBE0-D3(BJ)": 5.93, "r²SCAN-D4": 6.22, "B2GP-PLYP-D3(BJ)": 6.2, "CCSD(T)": 6.15}, {"member": "e⁻ + GaF3(py) → GaF2(py)⁻ (as loosely held pieces) + F", "note": "GaF2(py)⁻ has 1 stretched or broken Ga–N bond (6.83 Å). Without the long bond, its pieces are GaF2 (Hirshfeld charge -0.85) and C5H5N (Hirshfeld charge -0.15). So this value isn't comparable with an intact ion's.", "ωB97M-V": 3.32, "PBE0-D3(BJ)": 3.33, "r²SCAN-D4": 3.49, "B2GP-PLYP-D3(BJ)": 3.55}, {"member": "e⁻ + InF3(py) → InF2(py)⁻ (as loosely held pieces) + F", "note": "InF2(py)⁻ has 1 stretched or broken In–N bond (6.03 Å). Without the long bond, its pieces are InF2 (Hirshfeld charge -0.84) and C5H5N (Hirshfeld charge -0.16). So this value isn't comparable with an intact ion's.", "ωB97M-V": 2.29, "PBE0-D3(BJ)": 2.19, "r²SCAN-D4": 2.34, "B2GP-PLYP-D3(BJ)": 2.26}], "agreement": {"margin": 0.05, "all methods": {"on_each_member's_sign": {"agree": 4, "disagree": 0}, "on_each_pair's_order": {"agree": 6, "disagree": 0}}, "PBE0-D3(BJ) against ωB97M-V": {"on_each_member's_sign": {"agree": 4, "disagree": 0}, "on_each_pair's_order": {"agree": 6, "disagree": 0}, "mean_difference": -0.0775, "mean_absolute_difference_as_percent_of_the_mean_size": 1.9, "mean_absolute_difference_in_changes_between_members_as_percent_of_their_mean_size": 3.0}, "r²SCAN-D4 against ωB97M-V": {"on_each_member's_sign": {"agree": 4, "disagree": 0}, "on_each_pair's_order": {"agree": 6, "disagree": 0}, "mean_difference": 0.105, "mean_absolute_difference_as_percent_of_the_mean_size": 2.5, "mean_absolute_difference_in_changes_between_members_as_percent_of_their_mean_size": 5.0}, "B2GP-PLYP-D3(BJ) against ωB97M-V": {"on_each_member's_sign": {"agree": 4, "disagree": 0}, "on_each_pair's_order": {"agree": 6, "disagree": 0}, "mean_difference": 0.108, "mean_absolute_difference_as_percent_of_the_mean_size": 2.9, "mean_absolute_difference_in_changes_between_members_as_percent_of_their_mean_size": 6.7}, "CCSD(T) against ωB97M-V": {"on_each_member's_sign": {"agree": 2, "disagree": 0}, "on_each_pair's_order": {"agree": 1, "disagree": 0}, "mean_difference": 0.07, "mean_absolute_difference_as_percent_of_the_mean_size": 1.2, "mean_absolute_difference_in_changes_between_members_as_percent_of_their_mean_size": 13.7}}}]}